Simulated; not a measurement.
{"formula": "LuScCCl2", "space_group": "P3m1", "property": "relaxed structure and formation energy", "method": {"name": "r²SCAN+rVV10", "program": "dft", "known_error": "On layered crystals in our tests, it missed measured formation enthalpies by 0.08 eV per atom and volumes by 1.9% on average. Its competing phases and elements may have used any of our builds. Put on one zero, their energies agreed within 0.13 meV per atom in nine of ten, but about one magnetic run in fifty ended in another state."}, "notes": ["A learned potential took the relaxation's first steps, and DFT finished it. No distortion of lower symmetry was looked for, except any that an order of spins or orbitals brings, so the crystal may be unstable against one.", "The hull is built from a list of measured and predicted phases of these elements, in the same method. Most of those were relaxed by a learned potential and then loosely by DFT, which in a few left the potential's cell as it was.", "In our tests the cohesive energies of 22 transition metals missed by 0.4 eV per atom on average, and a compound carries its elements' errors in proportion.", "A label such as Cl1 counts that element's sites, in the structure's order.", "Our list of phases has no other structure of this formula, so none was compared."], "caution": "Some of these results are doubtful; see the notes after them.", "values": {"formation_energy_eV_per_atom": -1.869, "energy_above_hull_meV_per_atom": 9, "cohesive_energy_eV_per_atom": 5.7, "band_gap_eV": 1.09, "gap_is_direct": false, "least_direct_gap_eV": 1.33, "density_g_per_cm3": 5.28, "volume_Å3_per_atom": 19.05, "magnetic_order": "none", "dimensions_of_bonding": 2, "is_polar": true, "nearest_neighbours_Å": {"Sc–C": 2.37, "Lu–C": 2.4, "Sc–Cl": 2.6, "Lu–Cl": 2.67}, "neighbours": {"Lu": "3 C at 2.40 Å, 3 Cl at 2.67 Å and 3 Sc at 3.23 Å [LuC₃Cl₃ octahedron, angles 82 to 94°]", "Sc": "3 C at 2.37 Å, 3 Cl at 2.60 Å and 3 Lu at 3.23 Å [ScC₃Cl₃ octahedron, angles 85 to 96°]", "C": "3 Sc at 2.37 Å and 3 Lu at 2.40 Å", "Cl1": "3 Sc at 2.60 Å", "Cl2": "3 Lu at 2.67 Å"}, "shortest_distances_of_other_pairs_Å": {"Lu–Lu": 3.5, "Sc–Sc": 3.5}, "lowest_mixture_of_other_formulas": [{"formula": "Lu2CCl2", "space_group": "R-3m", "share_of_atoms": 0.5, "formation_energy_eV_per_atom": -1.879, "structure_is_from": "the Materials Project"}, {"formula": "Sc2CCl2", "space_group": "R-3m", "share_of_atoms": 0.5, "formation_energy_eV_per_atom": -1.878, "structure_is_by_analogy": true}], "energy_above_that_mixture_meV_per_atom": 9}, "structure": {"cell": {"a": 3.503, "c": 8.963}, "sites": [["Lu", "1a", 0, 0, 0], ["Sc", "1b", "1/3", "2/3", 0.281], ["C", "1c", "2/3", "1/3", 0.1441], ["Cl", "1a", 0, 0, 0.4633], ["Cl", "1b", "1/3", "2/3", 0.8049]], "relaxed_in": "r²SCAN+rVV10", "before_relaxation": {"source": "a calculated one from the Open Quantum Materials Database", "space_group": "P3m1", "cell": {"a": 3.534, "c": 9.327}, "sites": [["Lu", "1a", 0, 0, 0], ["Sc", "1b", "1/3", "2/3", 0.2725], ["C", "1c", "2/3", "1/3", 0.1398], ["Cl", "1a", 0, 0, 0.4488], ["Cl", "1b", "1/3", "2/3", 0.8117]]}}, "notes_on_the_results": {"notes": ["Through its 3 C and 3 Cl, Lu shares edges with 6 Lu and 3 Sc, and corners with 3 Sc. Through its 3 C and 3 Cl, Sc shares edges with 3 Lu and 6 Sc, and corners with 3 Lu.", "The strongest bonds, judged by their lengths, form layers, and the shortest contact between those is Cl–Cl at 3.67 Å.", "The formation energy is relative to hcp Lu (ferromagnetic in r²SCAN+rVV10, unlike the real metal; the moments lower that metal by about 25 meV per Lu atom), hcp Sc (ferromagnetic in r²SCAN+rVV10, unlike the real metal; the moments lower that metal by about 40 meV per Sc atom), graphite and Cl₂ molecules.", "No moments survive from a start with parallel spins.", "The band gap is indirect, from Γ to M. The least direct gap lies at M.", "At its size, the gap in r²SCAN+rVV10 is typically 20 to 40% too narrow, by our tests, and can be under half the real one."]}, "run_times": {"relaxation_and_ground_state": ["The learned potential PET-MAD, first guess at the structure, which DFT may not use (5 atoms): 12 s on 4 vCPUs (AMD EPYC).", "r²SCAN+rVV10 single point (5 atoms, 144 k-points, spin-polarised): 8 s on 4 vCPUs (Intel Xeon).", "r²SCAN+rVV10 relaxation (5 atoms, 144 k-points, 7 steps): 15 s on 4 vCPUs (Intel Xeon).", "r²SCAN+rVV10 relaxation (5 atoms, 540 k-points, 2 steps): 6 s on 16 vCPUs (Intel Xeon).", "r²SCAN+rVV10 single point with band energies, 2 runs (5 atoms, 144 k-points): 7 s (bands at 8 k-points) and 11 s (bands at 69 k-points) on 4 vCPUs (Intel Xeon).", "Together these used 5.1 vCPU-minutes."]}}